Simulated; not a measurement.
{"series": "insertion in a surface bond, as the reaction changes (crystal: InN; face: (0001); cover of the other sites: H; other atom's group: H; at a surface In atom, with one top atom in four uncovered)", "what_changes": "the reaction", "about": "These values are gathered from the members' own records, and the series may have further members that aren't given here. A pair of members is compared in the methods that have both. The methods disagree on it if two put it in opposite orders, each by more than any stated margin, and it's otherwise too close to tell if one is within that margin. Signs are counted likewise. A percentage is null where the mean size is within the margin. Agreement between methods doesn't show that they're right.", "quantities": [{"quantity": "the barrier from the lowest earlier minimum on the surface to the saddle, in eV", "methods_and_checks": ["Plane-wave PAW DFT on slabs in the DFT code, with no zero-point terms. A learned potential proposed the structures, r²SCAN+rVV10 converged them, and any other method is a single point on those. This sort of step hasn't been checked against measurements. Where 17 of our saddles' energies from the gas were set against experiments, mostly for small molecules on silicon and metals, r²SCAN+rVV10 was off by 0.38 eV on average (70% of their mean size), and too low in 16. On the same structures the error was 0.30 eV (55%) in rev-vdW-DF2, 0.28 eV (51%) in RPBE. RPBE has no dispersion term, so can put a state that dispersion binds, as it does a large adsorbed molecule, far too high. The methods' agreement is therefore also counted without it."], "members": [{"member": "AlCH₃(g) + NH₂* → NH(AlH(CH₃))*", "note": "Its own record lists a doubt. One of its states has partly filled levels, and so no true spin state.", "r²SCAN+rVV10": 1.48, "HSE06-D3(BJ)": 1.55, "rev-vdW-DF2": 1.42, "RPBE": 1.42}, {"member": "GaCH₃(g) + NH₂* → NH(GaH(CH₃))*", "note": "Its own record lists a doubt. One of its states has partly filled levels, and so no true spin state.", "r²SCAN+rVV10": 1.58, "HSE06-D3(BJ)": 1.64, "rev-vdW-DF2": 1.51, "RPBE": 1.51}, {"member": "GaCl(g) + NH₂* → NH(GaHCl)*", "note": "Other bonds changed too, so its value isn't this step's."}, {"member": "GaH(g) + NH₂* → NH(GaH₂)*", "note": "Its value was withheld."}, {"member": "InCH₃(g) + NH₂* → NH(InH(CH₃))*", "note": "Its own record lists a doubt. One of its states has partly filled levels, and so no true spin state.", "r²SCAN+rVV10": 2.29, "HSE06-D3(BJ)": 2.49, "rev-vdW-DF2": 2.15, "RPBE": 2.2}, {"member": "SiH₂(g) + NH₂* → NH(SiH₃)*", "note": "Its own record lists a doubt.", "r²SCAN+rVV10": 3.34, "HSE06-D3(BJ)": 3.53, "rev-vdW-DF2": 3.15, "RPBE": 3.15}], "agreement": {"margin": 0.03, "all methods but RPBE": {"on_each_member's_sign": {"agree": 4, "disagree": 0}, "on_each_pair's_order": {"agree": 6, "disagree": 0}}, "all methods": {"on_each_member's_sign": {"agree": 4, "disagree": 0}, "on_each_pair's_order": {"agree": 6, "disagree": 0}}, "HSE06-D3(BJ) against r²SCAN+rVV10": {"on_each_member's_sign": {"agree": 4, "disagree": 0}, "on_each_pair's_order": {"agree": 6, "disagree": 0}, "mean_difference": 0.13, "mean_absolute_difference_as_percent_of_the_mean_size": 6.0, "mean_absolute_difference_in_changes_between_members_as_percent_of_their_mean_size": 8.6}, "rev-vdW-DF2 against r²SCAN+rVV10": {"on_each_member's_sign": {"agree": 4, "disagree": 0}, "on_each_pair's_order": {"agree": 6, "disagree": 0}, "mean_difference": -0.115, "mean_absolute_difference_as_percent_of_the_mean_size": 5.3, "mean_absolute_difference_in_changes_between_members_as_percent_of_their_mean_size": 7.3}, "RPBE against r²SCAN+rVV10": {"on_each_member's_sign": {"agree": 4, "disagree": 0}, "on_each_pair's_order": {"agree": 6, "disagree": 0}, "mean_difference": -0.102, "mean_absolute_difference_as_percent_of_the_mean_size": 4.7, "mean_absolute_difference_in_changes_between_members_as_percent_of_their_mean_size": 6.5}}}, {"quantity": "the largest rise on the whole way from the reactants to the products, any desorption included, in eV", "methods_and_checks": ["Plane-wave PAW DFT on slabs in the DFT code, with no zero-point terms. A learned potential proposed the structures, r²SCAN+rVV10 converged them, and any other method is a single point on those. This sort of step hasn't been checked against measurements. Where 17 of our saddles' energies from the gas were set against experiments, mostly for small molecules on silicon and metals, r²SCAN+rVV10 was off by 0.38 eV on average (70% of their mean size), and too low in 16. On the same structures the error was 0.30 eV (55%) in rev-vdW-DF2, 0.28 eV (51%) in RPBE. RPBE has no dispersion term, so can put a state that dispersion binds, as it does a large adsorbed molecule, far too high. The methods' agreement is therefore also counted without it."], "members": [{"member": "AlCH₃(g) + NH₂* → NH(AlH(CH₃))*", "note": "Its own record lists a doubt. One of its states has partly filled levels, and so no true spin state.", "r²SCAN+rVV10": 1.48, "HSE06-D3(BJ)": 1.55, "rev-vdW-DF2": 1.42, "RPBE": 1.42}, {"member": "GaCH₃(g) + NH₂* → NH(GaH(CH₃))*", "note": "Its own record lists a doubt. One of its states has partly filled levels, and so no true spin state.", "r²SCAN+rVV10": 1.58, "HSE06-D3(BJ)": 1.64, "rev-vdW-DF2": 1.51, "RPBE": 1.51}, {"member": "GaCl(g) + NH₂* → NH(GaHCl)*", "note": "Other bonds changed too, so its value isn't this step's."}, {"member": "GaH(g) + NH₂* → NH(GaH₂)*", "note": "Its value was withheld."}, {"member": "InCH₃(g) + NH₂* → NH(InH(CH₃))*", "note": "Its own record lists a doubt. One of its states has partly filled levels, and so no true spin state.", "r²SCAN+rVV10": 2.29, "HSE06-D3(BJ)": 2.49, "rev-vdW-DF2": 2.15, "RPBE": 2.2}, {"member": "SiH₂(g) + NH₂* → NH(SiH₃)*", "note": "Its own record lists a doubt.", "r²SCAN+rVV10": 3.34, "HSE06-D3(BJ)": 3.53, "rev-vdW-DF2": 3.15, "RPBE": 3.15}], "agreement": {"margin": 0.03, "all methods but RPBE": {"on_each_member's_sign": {"agree": 4, "disagree": 0}, "on_each_pair's_order": {"agree": 6, "disagree": 0}}, "all methods": {"on_each_member's_sign": {"agree": 4, "disagree": 0}, "on_each_pair's_order": {"agree": 6, "disagree": 0}}, "HSE06-D3(BJ) against r²SCAN+rVV10": {"on_each_member's_sign": {"agree": 4, "disagree": 0}, "on_each_pair's_order": {"agree": 6, "disagree": 0}, "mean_difference": 0.13, "mean_absolute_difference_as_percent_of_the_mean_size": 6.0, "mean_absolute_difference_in_changes_between_members_as_percent_of_their_mean_size": 8.6}, "rev-vdW-DF2 against r²SCAN+rVV10": {"on_each_member's_sign": {"agree": 4, "disagree": 0}, "on_each_pair's_order": {"agree": 6, "disagree": 0}, "mean_difference": -0.115, "mean_absolute_difference_as_percent_of_the_mean_size": 5.3, "mean_absolute_difference_in_changes_between_members_as_percent_of_their_mean_size": 7.3}, "RPBE against r²SCAN+rVV10": {"on_each_member's_sign": {"agree": 4, "disagree": 0}, "on_each_pair's_order": {"agree": 6, "disagree": 0}, "mean_difference": -0.102, "mean_absolute_difference_as_percent_of_the_mean_size": 4.7, "mean_absolute_difference_in_changes_between_members_as_percent_of_their_mean_size": 6.5}}}, {"quantity": "the saddle's energy from the gas, in eV", "methods_and_checks": ["Plane-wave PAW DFT on slabs in the DFT code, with no zero-point terms. A learned potential proposed the structures, r²SCAN+rVV10 converged them, and any other method is a single point on those. This sort of step hasn't been checked against measurements. Where 17 of our saddles' energies from the gas were set against experiments, mostly for small molecules on silicon and metals, r²SCAN+rVV10 was off by 0.38 eV on average (70% of their mean size), and too low in 16. On the same structures the error was 0.30 eV (55%) in rev-vdW-DF2, 0.28 eV (51%) in RPBE. RPBE has no dispersion term, so can put a state that dispersion binds, as it does a large adsorbed molecule, far too high. The methods' agreement is therefore also counted without it."], "members": [{"member": "AlCH₃(g) + NH₂* → NH(AlH(CH₃))*", "note": "Its own record lists a doubt. One of its states has partly filled levels, and so no true spin state.", "r²SCAN+rVV10": -2.38, "HSE06-D3(BJ)": -2.18, "rev-vdW-DF2": -2.06, "RPBE": -1.57}, {"member": "GaCH₃(g) + NH₂* → NH(GaH(CH₃))*", "note": "Its own record lists a doubt. One of its states has partly filled levels, and so no true spin state.", "r²SCAN+rVV10": -1.06, "HSE06-D3(BJ)": -0.88, "rev-vdW-DF2": -0.72, "RPBE": -0.19}, {"member": "GaCl(g) + NH₂* → NH(GaHCl)*", "note": "Its own record lists a doubt.", "r²SCAN+rVV10": 0.9, "HSE06-D3(BJ)": 1.05, "rev-vdW-DF2": 1.19, "RPBE": 1.81}, {"member": "GaH(g) + NH₂* → NH(GaH₂)*", "note": "Its value was withheld."}, {"member": "InCH₃(g) + NH₂* → NH(InH(CH₃))*", "note": "Its own record lists a doubt. One of its states has partly filled levels, and so no true spin state.", "r²SCAN+rVV10": -0.35, "HSE06-D3(BJ)": -0.22, "rev-vdW-DF2": -0.08, "RPBE": 0.51}, {"member": "SiH₂(g) + NH₂* → NH(SiH₃)*", "note": "Its own record lists a doubt.", "r²SCAN+rVV10": -0.49, "HSE06-D3(BJ)": -0.42, "rev-vdW-DF2": -0.37, "RPBE": 0.07}], "agreement": {"margin": 0.03, "all methods but RPBE": {"on_each_member's_sign": {"agree": 5, "disagree": 0}, "on_each_pair's_order": {"agree": 10, "disagree": 0}}, "all methods": {"on_each_member's_sign": {"agree": 3, "disagree": 2}, "on_each_pair's_order": {"agree": 10, "disagree": 0}}, "HSE06-D3(BJ) against r²SCAN+rVV10": {"on_each_member's_sign": {"agree": 5, "disagree": 0}, "on_each_pair's_order": {"agree": 10, "disagree": 0}, "mean_difference": 0.146, "mean_absolute_difference_as_percent_of_the_mean_size": 14.1, "mean_absolute_difference_in_changes_between_members_as_percent_of_their_mean_size": 4.3}, "rev-vdW-DF2 against r²SCAN+rVV10": {"on_each_member's_sign": {"agree": 5, "disagree": 0}, "on_each_pair's_order": {"agree": 10, "disagree": 0}, "mean_difference": 0.268, "mean_absolute_difference_as_percent_of_the_mean_size": 25.9, "mean_absolute_difference_in_changes_between_members_as_percent_of_their_mean_size": 6.7}, "RPBE against r²SCAN+rVV10": {"on_each_member's_sign": {"agree": 3, "disagree": 2}, "on_each_pair's_order": {"agree": 10, "disagree": 0}, "mean_difference": 0.802, "mean_absolute_difference_as_percent_of_the_mean_size": 77.4, "mean_absolute_difference_in_changes_between_members_as_percent_of_their_mean_size": 10.5}}}, {"quantity": "the adsorption energy, in eV", "methods_and_checks": ["Plane-wave PAW DFT on slabs in the DFT code, with no zero-point terms. A learned potential proposed the structures, r²SCAN+rVV10 converged them, and any other method is a single point on those. This sort of step hasn't been checked against measurements. Where 17 of our saddles' energies from the gas were set against experiments, mostly for small molecules on silicon and metals, r²SCAN+rVV10 was off by 0.38 eV on average (70% of their mean size), and too low in 16. On the same structures the error was 0.30 eV (55%) in rev-vdW-DF2, 0.28 eV (51%) in RPBE. RPBE has no dispersion term, so can put a state that dispersion binds, as it does a large adsorbed molecule, far too high. The methods' agreement is therefore also counted without it."], "members": [{"member": "AlCH₃(g) + NH₂* → NH(AlH(CH₃))*", "note": "Its own record lists a doubt. One of its states has partly filled levels, and so no true spin state. In its adsorbed state the surface is already a radical, so the gas has begun to react.", "r²SCAN+rVV10": -3.86, "HSE06-D3(BJ)": -3.73, "rev-vdW-DF2": -3.48, "RPBE": -2.99}, {"member": "GaCH₃(g) + NH₂* → NH(GaH(CH₃))*", "note": "Its own record lists a doubt. One of its states has partly filled levels, and so no true spin state. In its adsorbed state the surface is already a radical, so the gas has begun to react.", "r²SCAN+rVV10": -2.64, "HSE06-D3(BJ)": -2.53, "rev-vdW-DF2": -2.24, "RPBE": -1.69}, {"member": "GaH(g) + NH₂* → NH(GaH₂)*", "note": "Its own record lists a doubt. In its adsorbed state a bond of the surface's own has already changed.", "r²SCAN+rVV10": -3.02, "HSE06-D3(BJ)": -3.01, "rev-vdW-DF2": -2.55, "RPBE": -2.13}, {"member": "InCH₃(g) + NH₂* → NH(InH(CH₃))*", "note": "Its own record lists a doubt. In its adsorbed state a bond of the surface's own has already changed. One of its states has partly filled levels, and so no true spin state.", "r²SCAN+rVV10": -2.64, "HSE06-D3(BJ)": -2.71, "rev-vdW-DF2": -2.23, "RPBE": -1.69}, {"member": "SiH₂(g) + NH₂* → NH(SiH₃)*", "note": "Its own record lists a doubt. In its adsorbed state a bond of the surface's own has already changed.", "r²SCAN+rVV10": -3.83, "HSE06-D3(BJ)": -3.95, "rev-vdW-DF2": -3.51, "RPBE": -3.08}], "agreement": {"margin": 0.03, "all methods but RPBE": {"on_each_member's_sign": {"agree": 5, "disagree": 0}, "on_each_pair's_order": {"agree": 8, "disagree": 0, "too_close_to_tell": 2}}, "all methods": {"on_each_member's_sign": {"agree": 5, "disagree": 0}, "on_each_pair's_order": {"agree": 8, "disagree": 0, "too_close_to_tell": 2}}, "HSE06-D3(BJ) against r²SCAN+rVV10": {"on_each_member's_sign": {"agree": 5, "disagree": 0}, "on_each_pair's_order": {"agree": 8, "disagree": 0, "too_close_to_tell": 2}, "mean_difference": 0.012, "mean_absolute_difference_as_percent_of_the_mean_size": 2.8, "mean_absolute_difference_in_changes_between_members_as_percent_of_their_mean_size": 18.7}, "rev-vdW-DF2 against r²SCAN+rVV10": {"on_each_member's_sign": {"agree": 5, "disagree": 0}, "on_each_pair's_order": {"agree": 8, "disagree": 0, "too_close_to_tell": 2}, "mean_difference": 0.396, "mean_absolute_difference_as_percent_of_the_mean_size": 12.4, "mean_absolute_difference_in_changes_between_members_as_percent_of_their_mean_size": 9.1}, "RPBE against r²SCAN+rVV10": {"on_each_member's_sign": {"agree": 5, "disagree": 0}, "on_each_pair's_order": {"agree": 8, "disagree": 0, "too_close_to_tell": 2}, "mean_difference": 0.882, "mean_absolute_difference_as_percent_of_the_mean_size": 27.6, "mean_absolute_difference_in_changes_between_members_as_percent_of_their_mean_size": 13.2}}}, {"quantity": "the reaction energy, in eV", "methods_and_checks": ["Plane-wave PAW DFT on slabs in the DFT code, with no zero-point terms. A learned potential proposed the structures, r²SCAN+rVV10 converged them, and any other method is a single point on those. This sort of step hasn't been checked against measurements. Where 17 of our saddles' energies from the gas were set against experiments, mostly for small molecules on silicon and metals, r²SCAN+rVV10 was off by 0.38 eV on average (70% of their mean size), and too low in 16. On the same structures the error was 0.30 eV (55%) in rev-vdW-DF2, 0.28 eV (51%) in RPBE. RPBE has no dispersion term, so can put a state that dispersion binds, as it does a large adsorbed molecule, far too high. The methods' agreement is therefore also counted without it."], "members": [{"member": "AlCH₃(g) + NH₂* → NH(AlH(CH₃))*", "note": "Its own record lists a doubt. One of its states has partly filled levels, and so no true spin state.", "r²SCAN+rVV10": -3.11, "HSE06-D3(BJ)": -3.02, "rev-vdW-DF2": -2.66, "RPBE": -2.25}, {"member": "GaCH₃(g) + NH₂* → NH(GaH(CH₃))*", "note": "Its own record lists a doubt. One of its states has partly filled levels, and so no true spin state.", "r²SCAN+rVV10": -1.82, "HSE06-D3(BJ)": -1.77, "rev-vdW-DF2": -1.33, "RPBE": -0.87}, {"member": "GaCl(g) + NH₂* → NH(GaHCl)*", "note": "Its own record lists a doubt.", "r²SCAN+rVV10": -1.25, "HSE06-D3(BJ)": -1.23, "rev-vdW-DF2": -0.7, "RPBE": -0.13}, {"member": "GaH(g) + NH₂* → NH(GaH₂)*", "note": "Its own record lists a doubt.", "r²SCAN+rVV10": -1.86, "HSE06-D3(BJ)": -1.77, "rev-vdW-DF2": -1.37, "RPBE": -0.98}, {"member": "InCH₃(g) + NH₂* → NH(InH(CH₃))*", "note": "Its own record lists a doubt. One of its states has partly filled levels, and so no true spin state.", "r²SCAN+rVV10": -1.06, "HSE06-D3(BJ)": -1.06, "rev-vdW-DF2": -0.65, "RPBE": -0.14}, {"member": "SiH₂(g) + NH₂* → NH(SiH₃)*", "note": "Its own record lists a doubt.", "r²SCAN+rVV10": -3.07, "HSE06-D3(BJ)": -3.08, "rev-vdW-DF2": -2.76, "RPBE": -2.35}], "agreement": {"margin": 0.03, "all methods but RPBE": {"on_each_member's_sign": {"agree": 6, "disagree": 0}, "on_each_pair's_order": {"agree": 13, "disagree": 1, "too_close_to_tell": 1}}, "all methods": {"on_each_member's_sign": {"agree": 6, "disagree": 0}, "on_each_pair's_order": {"agree": 12, "disagree": 1, "too_close_to_tell": 2}}, "HSE06-D3(BJ) against r²SCAN+rVV10": {"on_each_member's_sign": {"agree": 6, "disagree": 0}, "on_each_pair's_order": {"agree": 13, "disagree": 1, "too_close_to_tell": 1}, "mean_difference": 0.04, "mean_absolute_difference_as_percent_of_the_mean_size": 2.1, "mean_absolute_difference_in_changes_between_members_as_percent_of_their_mean_size": 5.1}, "rev-vdW-DF2 against r²SCAN+rVV10": {"on_each_member's_sign": {"agree": 6, "disagree": 0}, "on_each_pair's_order": {"agree": 14, "disagree": 1}, "mean_difference": 0.45, "mean_absolute_difference_as_percent_of_the_mean_size": 22.2, "mean_absolute_difference_in_changes_between_members_as_percent_of_their_mean_size": 9.4}, "RPBE against r²SCAN+rVV10": {"on_each_member's_sign": {"agree": 6, "disagree": 0}, "on_each_pair's_order": {"agree": 13, "disagree": 1, "too_close_to_tell": 1}, "mean_difference": 0.908, "mean_absolute_difference_as_percent_of_the_mean_size": 44.8, "mean_absolute_difference_in_changes_between_members_as_percent_of_their_mean_size": 14.7}}}]}